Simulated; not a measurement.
{"formula": "Cs2AgInCl6", "space_group": "Fm-3m", "property": "phonon spectrum", "method": {"name": "harmonic phonons by finite displacements in r²SCAN+rVV10", "program": "The DFT code for the forces and phonopy 4.13 for the interpolation, with our own scripts for the force constants and sums", "known_error": "In our tests of r²SCAN on insulators without moments, the highest optical frequency at Γ, without any longitudinal shift, was typically 1.3% from the measured one (91 crystals) and the entropy at 298 K 1.2% (62), with nine in ten within about 6 and 4%, but one soft polar mode was 30% too low."}, "notes": ["The force constants are from frozen waves at 6 distinct wavevectors, on a superlattice that is at least 20 Å across.", "The LO–TO splitting is from Born charges and ε∞ found by perturbation theory with r²SCAN.", "The sums over the modes are given whether or not the crystal survives to each temperature, and leave out anharmonicity and thermal expansion.", "An instability between the calculated wavevectors could be missed, as could a weak one to a uniform strain.", "The Debye temperature is that of a Debye spectrum with the same mean frequency, and can lie far from the usual one, which rests on the sound waves.", "The dispersion's lines are in the reciprocal axes of the conventional cell, and run from Γ up to the wave that doubles the primitive cell. A point with * is interpolated, which is least sure for the lowest branches, and can make a real mode imaginary. At ζ = 0 the longitudinal modes have their shift for that direction.", "The remaining notes are on the crystal's structure and ground state.", "r²SCAN+rVV10 puts Cu's and Ag's filled d levels too high, so such a compound's gap is typically 1 to 2 eV too narrow, and can close."], "values": {"has_imaginary_modes": false, "highest_frequency_cm-1": 301, "optical_frequencies_at_gamma_cm-1": [46, 46, 46, 51, 51, 51, 55, 55, 55, 88, 88, 88, 96, 96, 96, 138, 138, 138, 138, 138, 138, 173, 173, 263, 263, 263, 293], "frequencies_at_zone_boundary_cm-1": {"L": [39, 39, 44, 44, 53, 56, 61, 68, 68, 69, 69, 79, 79, 84, 89, 90, 105, 105, 129, 129, 131, 131, 139, 150, 216, 216, 239, 239, 284, 301], "X": [42, 42, 44, 44, 49, 49, 51, 55, 55, 63, 80, 80, 90, 90, 101, 104, 104, 104, 126, 126, 138, 138, 143, 148, 173, 254, 263, 263, 264, 278]}, "dispersion_cm-1": {"(ζ, 0, 0)": {"ζ = 0": [0, 0, 0, 46, 46, 46, 51, 51, 51, 55, 55, 55, 88, 88, 96, 96, 96, 109, 137, 137, 137, 138, 138, 153, 173, 173, 263, 263, 290, 293], "ζ = 1/2": [26, 26, 46, 47, 49, 49, 51, 54, 54, 66, 66, 79, 88, 90, 90, 99, 99, 99, 133, 133, 138, 138, 140, 148, 173, 214, 263, 263, 275, 292], "ζ = 1": [42, 42, 44, 44, 49, 49, 51, 55, 55, 63, 80, 80, 90, 90, 101, 104, 104, 104, 126, 126, 138, 138, 143, 148, 173, 254, 263, 263, 264, 278]}, "(ζ, ζ, 0)": {"ζ = 0": [0, 0, 0, 46, 46, 46, 51, 51, 51, 55, 55, 55, 88, 88, 96, 96, 96, 109, 137, 137, 137, 138, 138, 153, 173, 173, 263, 263, 290, 293], "ζ = 1/2": [36, 36, 47, 47, 53, 54, 54, 62, 62, 69, 72, 79, 80, 87, 94, 95, 99, 105, 128, 132, 132, 133, 143, 148, 200, 216, 239, 263, 281, 294], "ζ = 1": [42, 42, 44, 44, 49, 49, 51, 55, 55, 63, 80, 80, 90, 90, 101, 104, 104, 104, 126, 126, 138, 138, 143, 148, 173, 254, 263, 263, 264, 278]}, "(ζ, ζ, ζ)": {"ζ = 0": [0, 0, 0, 46, 46, 46, 51, 51, 51, 55, 55, 55, 88, 88, 96, 96, 96, 109, 137, 137, 137, 138, 138, 153, 173, 173, 263, 263, 290, 293], "ζ = 1/4*": [25, 25, 44, 48, 48, 53, 53, 55, 55, 61, 64, 64, 85, 85, 93, 101, 101, 105, 133, 133, 135, 135, 138, 152, 191, 191, 255, 255, 286, 298], "ζ = 1/2": [39, 39, 44, 44, 53, 56, 61, 68, 68, 69, 69, 79, 79, 84, 89, 90, 105, 105, 129, 129, 131, 131, 139, 150, 216, 216, 239, 239, 284, 301]}}, "density_of_states": {"bin_width_cm-1": 20, "percent_of_modes": [0, 4, 23, 13, 13, 7, 14, 6, 1, 2, 3, 1, 4, 4, 5, 0]}, "mean_frequency_cm-1": 118, "mean_frequency_by_element_cm-1": {"Cs": 53, "Ag": 79, "In": 135, "Cl": 143}, "debye_temperature_of_the_mean_frequency_K": 226, "widest_gap_cm-1": 20, "branch_groups": [{"branches": 18, "range_cm-1": [0, 109], "kinetic_energy_percent": {"Cl": 45, "Cs": 33, "Ag": 15}}, {"branches": 6, "range_cm-1": [126, 153], "kinetic_energy_percent": {"Cl": 74, "In": 22}}, {"branches": 6, "range_cm-1": [173, 301], "kinetic_energy_percent": {"Cl": 89, "In": 10}}], "zero_point_energy_meV_per_atom": 21.9, "vibrational_free_energy_meV_per_atom": {"50 K": 20, "100 K": 13, "200 K": -16, "298 K": -57, "600 K": -225, "1000 K": -507}, "vibrational_entropy_J_per_K_mol_atoms": {"50 K": 8.7, "100 K": 19.9, "200 K": 34.8, "298 K": 44.2, "600 K": 61.3, "1000 K": 74.0}, "isochoric_heat_capacity_J_per_K_mol_atoms": {"50 K": 12.7, "100 K": 19.3, "200 K": 23.1, "298 K": 24.1, "600 K": 24.7, "1000 K": 24.9}, "isochoric_specific_heat_at_298_K_J_per_g_K": 0.343, "mean_on_site_force_constant_N_per_m": {"Cs": 24, "Ag": 45, "In": 160, "Cl": 55}, "rms_displacement_along_one_axis_at_298_K_Å": {"Cs": 0.157, "Ag": 0.13, "In": 0.108, "Cl": 0.161}, "rms_displacement_along_one_axis_at_0_K_Å": {"Cs": 0.051, "Ag": 0.048, "In": 0.04, "Cl": 0.067}}, "measured": ["The measured highest Raman-active phonon that isn't an LO mode is 298 cm⁻¹, by Raman spectroscopy (Ivashchenko et al., Chemistry – A European Journal, 2025).", "A measured frequency includes anharmonicity, which a harmonic one leaves out, and a mode that the measurement doesn't see can lie higher.", "Measured: highest zone-centre phonon 298 cm⁻¹ (powder, Raman spectroscopy)."], "structure": {"cell": {"a": 10.423}, "sites": [["Cs", "8c", 0.25, 0.25, 0.25], ["Ag", "4a", 0, 0, 0], ["In", "4b", 0.5, 0.5, 0.5], ["Cl", "24e", 0.2576, 0, 0]], "relaxed_in": "r²SCAN+rVV10", "starting_structure": "a measured one from the Crystallography Open Database"}, "ground_state": {"method": "r²SCAN+rVV10", "program": "dft", "energy_above_hull_meV_per_atom": 0, "magnetic_order": "none"}, "notes_on_the_results": {"notes": ["The optical frequencies at Γ are without the shift of the longitudinal modes, which takes none above the highest.", "The zone's boundary is listed only where a wave doubles the cell. The softest mode there has 65% of its kinetic energy on Cs, 24% on Cl and 11% on In, and moves the atoms mostly across the wavevector. Cs moves furthest."]}, "run_times": {"this_property": ["r²SCAN+rVV10 single point (10 atoms, 128 k-points): 12 s on 4 vCPUs (AMD EPYC).", "r²SCAN+rVV10 single point, 24 runs: from 10 s (10 atoms, 128 k-points) to 66 s (40 atoms, 32 k-points) on 16 vCPUs, summing to 13 min.", "r²SCAN DFPT permittivity and Born charges with their ground state (10 atoms, 4×4×4 k-mesh, further k-points of its own for the field's response): 37 s on 4 vCPUs (Intel Xeon).", "phonopy, phonon spectrum and thermal properties from given force constants (10 atoms): 2 s on 4 vCPUs (AMD EPYC).", "phonopy, phonon density of states from given force constants (10 atoms): 3 s on 4 vCPUs (AMD EPYC).", "phonopy, phonon dispersion from given force constants (10 atoms): 2 s on 4 vCPUs (AMD EPYC).", "Together these used 3.6 vCPU-hours."]}}